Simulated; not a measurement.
{"film": "amorphous Ga–Zn oxide (Ga:Zn = 2:1)", "defect": "an oxygen vacancy", "method": "Plane-wave PAW DFT in VASP 6.6.1, with the potentials In_d, Ga_d_GW, Zn, O and H, at 450 eV, in a periodic amorphous cell of about 72 metal atoms, made self-consistent at the one k-point (¼, ¼, ¼). Each run begins with a rough one in PBEsol, which in a charged cell gives a BRMIX warning, as it starts from neutral atoms. Every run is a single point at a structure that r²SCAN relaxed in our DFT code, in a cell that a learned potential had quenched. A defect's structure is a minimum from a search about one site. It needn't be the lowest there, nor its charge the stable one. The cell has one defect for about 100 O, and a uniform background cancels any charge. Its O are matched to the perfect film's by the least movement, which also names any vacant site, and a distance from the defect is from the nearest of that site and its H. The O K edge is the absorption of X-rays by one O's 1s electron, in the dipole approximation, as the mean of three polarisations. The cell is made self-consistent, without spin, with a whole 1s electron or half of one taken from that O and from the cell, in the meta-GGA r²SCAN or LAK. With that density held, the empty levels are found at four special k-points. A line's energy is its level, plus the cost in total energy of the whole hole in the same functional, plus one constant for each method, which puts crystalline ZnO's highest peak at 537.6 eV, the median of seven published spectra, which span 1.1 eV. Lines are Gaussians, 1 eV wide at half height, and there are no vibrations or excitations of a second electron. Everything is for 528 to 548 eV. The edge is where the cross-section first reaches 0.25 Mb, the mean energy is weighted by it, and a peak is a maximum that stands out by 3% of the highest. An initial-state shift is the depth of r²SCAN's 1s level with no hole, less the mean in the perfect cell. For that, the levels of the half of the atoms that lie furthest from the defect are aligned with the perfect cell's. The O is the hydroxyl's, or at a vacancy the one within 4 Å whose level the vacancy changes most, up or down. It's compared with the O at the same site of the perfect film. A film's spectrum would be the mean over all its O. In, Ga and Zn count as bonded to O within 2.65, 2.35 and 2.5 Å, and to H within 2.45, 2.2 and 2.25, and H to O within 1.3.", "film's_making": "The film is modelled by 8 cubic, periodic and stoichiometric cells of 168 atoms, with no surface and no hydrogen of their own. A learned potential cooled each from a melt, at 10 K/ps from 1,900 to 700 K, at no pressure. r²SCAN relaxed the cells to zero pressure, though a cube keeps a shear stress of about 1 GPa, and aged them: it put a vacancy (neutral, and +2) or a proton at each O, or a hydride beside each metal atom, relaxed, undid that and relaxed again, and kept any form that was over 0.04 eV lower with no O–O or metal–metal bond. A wider search can still find lower ones. A sputtered or ALD film isn't made so, and its structure may differ.", "known_errors": "At three sites in r²SCAN with a whole hole, a 3×3×3 mesh in place of the four k-points changed the cross-section by 1% on average, and moved the edge and peaks by at most 0.1 eV, though a faint peak can come or go. No larger cell was tried, and no second code has repeated a spectrum.", "lab_check": "Six measured peaks of crystalline β-Ga₂O₃, In₂O₃ and Mg(OH)₂ were compared with our nearest ones. On the scale that we had fixed beforehand, from the highest peaks of ZnO and MgO, r²SCAN's with a whole hole were 1.0 eV off on average, or 30% of the peaks' spacing, which misses our bar of 15%. That matched different peaks of MgO, so after seeing the spectra we set the scale here on ZnO alone. On it the miss is 0.5 eV (15%) with a whole hole in either functional, which is no fresh test. Half a hole does as well on the oxides, but gives no separate first peak in the hydroxide. The heights weren't checked, and we found no measured spectrum of a film like these or of a defect.", "series": "O K edges: oxygen vacancies in amorphous Ga–Zn oxide (Ga:Zn = 2:1)", "cell": {"name": "cell 1, site 96", "atoms_with_no_defect": "Ga48 Zn24 O96", "side_Å": 12.83, "film's_density_g/cm³": 5.08}, "charge": "0", "metals_about_the_vacant_site_in_the_perfect_film": "Ga2Zn", "atoms_within_4_Å_of_the_defect_or_described_below,_by_their_numbers_in_this_cell,_xyz_in_Å": "the vacant site: 0.00 0.00 0.00; Ga 12: -0.69 -0.42 1.20; Ga 17: -0.69 -0.65 -1.35; Zn 53: -0.13 2.33 0.47; O 141: -0.59 1.31 2.16; O 153: 0.88 -0.95 -2.44; O 76: -2.52 -0.82 1.05; O 79: 2.61 0.91 -0.80; O 103: -1.26 0.74 -2.50; O 158: 0.36 2.65 -1.34; O 102: -0.22 -1.93 2.29; O 128: 2.03 0.37 2.33; Ga 3: 2.54 -0.77 -1.62; O 121: -1.87 -2.11 -1.54; Ga 44: 2.88 1.31 0.97; O 123: 2.68 -2.21 -0.45; O 93: -1.98 2.91 -0.24; Ga 25: -1.67 2.52 -2.01; Ga 26: -2.78 -2.36 0.10; Zn 70: 0.42 0.72 -3.62; Ga 4: 2.09 2.50 -1.83; O 101: 2.34 3.06 1.01", "O": "atom 93", "is": "the most changed O within 4 Å", "neighbours_(and_how_many_O_each_metal_has)": "Ga at 1.81 Å (4 O), Ga at 1.84 Å (5 O), Zn at 2.06 Å (4 O)", "from_the_defect_Å": 3.53, "in_the_perfect_film": "Ga at 1.83 Å (4 O), Ga at 1.87 Å (5 O), Zn at 1.95 Å (4 O)", "moved_from_there_Å": 0.48, "initial-state_shift_in_r²SCAN_eV": -0.53, "of_which_the_change_from_the_perfect_film_eV": -0.55, "absorption_in_the_perfect_film": {"cross-section_in_Mb_at_every_0.5_eV_from_528_eV": {"r²SCAN, whole hole": "0.00 0.00 0.00 0.00 0.00 0.00 0.00 0.02 0.06 0.17 0.37 0.63 0.86 1.08 1.17 1.10 1.06 1.01 1.03 0.97 0.76 0.62 0.53 0.53 0.59 0.54 0.48 0.45 0.43 0.41 0.37 0.33 0.30 0.27 0.26 0.27 0.28 0.29 0.31 0.36 0.38", "r²SCAN, half a hole": "0.00 0.00 0.00 0.00 0.00 0.00 0.01 0.04 0.09 0.18 0.30 0.42 0.57 0.80 0.98 1.05 1.04 1.15 1.42 1.35 1.07 0.84 0.72 0.77 0.77 0.70 0.65 0.60 0.57 0.55 0.49 0.41 0.36 0.33 0.32 0.33 0.32 0.33 0.37 0.39 0.40", "LAK, whole hole": "0.00 0.00 0.00 0.00 0.00 0.00 0.01 0.03 0.08 0.20 0.42 0.67 0.88 1.09 1.14 1.08 1.06 0.97 0.95 0.86 0.69 0.60 0.51 0.52 0.58 0.52 0.47 0.44 0.41 0.39 0.36 0.31 0.28 0.26 0.25 0.26 0.27 0.28 0.32 0.36 0.37"}, "peaks_in_eV_(and_Mb)": {"r²SCAN, whole hole": "534.9 (1.17), 540.0 (0.59)", "r²SCAN, half a hole": "537.1 (1.45), 539.7 (0.79)", "LAK, whole hole": "534.8 (1.15), 540.0 (0.58)"}, "edge_eV": {"r²SCAN, whole hole": 532.74, "r²SCAN, half a hole": 532.8, "LAK, whole hole": 532.63}, "mean_energy_eV": {"r²SCAN, whole hole": 538.55, "r²SCAN, half a hole": 539.02, "LAK, whole hole": 538.48}}, "absorption_with_the_defect": {"cross-section_in_Mb_at_every_0.5_eV_from_528_eV": {"r²SCAN, whole hole": "0.00 0.00 0.00 0.00 0.00 0.00 0.02 0.08 0.17 0.32 0.57 0.75 0.80 0.81 0.90 0.98 0.93 0.91 0.89 0.76 0.68 0.61 0.58 0.65 0.65 0.58 0.53 0.49 0.45 0.49 0.55 0.56 0.49 0.43 0.39 0.35 0.32 0.31 0.34 0.35 0.31", "r²SCAN, half a hole": "0.00 0.00 0.00 0.00 0.00 0.01 0.04 0.10 0.16 0.28 0.44 0.62 0.69 0.71 0.85 0.94 0.96 1.05 1.04 0.97 0.87 0.76 0.78 0.85 0.82 0.74 0.67 0.57 0.57 0.64 0.68 0.66 0.61 0.55 0.49 0.42 0.39 0.41 0.42 0.38 0.36", "LAK, whole hole": "0.00 0.00 0.00 0.00 0.00 0.01 0.04 0.11 0.19 0.36 0.59 0.72 0.75 0.77 0.89 0.98 0.91 0.87 0.82 0.70 0.65 0.60 0.57 0.63 0.63 0.56 0.51 0.47 0.44 0.49 0.56 0.57 0.48 0.41 0.37 0.33 0.30 0.31 0.34 0.34 0.31"}, "peaks_in_eV_(and_Mb)": {"r²SCAN, whole hole": "535.5 (0.98), 539.8 (0.67), 543.3 (0.57), 547.3 (0.35)", "r²SCAN, half a hole": "536.7 (1.06), 539.6 (0.86), 543.1 (0.68)", "LAK, whole hole": "535.5 (0.98), 539.8 (0.64), 543.3 (0.58), 547.3 (0.34)"}, "edge_eV": {"r²SCAN, whole hole": 532.31, "r²SCAN, half a hole": 532.39, "LAK, whole hole": 532.22}, "mean_energy_eV": {"r²SCAN, whole hole": 538.88, "r²SCAN, half a hole": 539.32, "LAK, whole hole": 538.85}}, "change_from_the_perfect_film_eV": {"edge": {"r²SCAN, whole hole": -0.42, "r²SCAN, half a hole": -0.42, "LAK, whole hole": -0.41}, "mean energy": {"r²SCAN, whole hole": 0.33, "r²SCAN, half a hole": 0.3, "LAK, whole hole": 0.37}}, "run_times": ["r²SCAN ground state, with core levels and field gradients, in VASP, 2 runs (167 to 168 atoms): 550 to 808 s each on 16 vCPUs (AMD EPYC, Intel Xeon).", "r²SCAN single point with a core hole, and its absorption at that density, in VASP, 2 runs (167 to 168 atoms): 2,615 to 2,786 s each on 16 vCPUs (AMD EPYC).", "r²SCAN single point with half a core hole, and its absorption at that density, in VASP, 2 runs (167 to 168 atoms): 1,146 to 2,366 s each on 16 vCPUs (AMD EPYC, Intel Xeon).", "LAK single point with a core hole, and its absorption at that density, in VASP, 2 runs (167 to 168 atoms): 2,431 to 2,667 s each on 16 vCPUs (AMD EPYC, Intel Xeon).", "LAK ground state, with core levels and field gradients, in VASP, 2 runs (167 to 168 atoms): 599 to 611 s each on 16 vCPUs (AMD EPYC, Intel Xeon)."]}